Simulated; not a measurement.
{"fragment": "CHOH", "formula": "CH2O", "face": "CoAl(110)", "about": "Part of a network of reactions for the thermal atomic layer deposition of CoAl on itself. The slab was cut from the crystal at rev-vdW-DF2's lattice (a = 2.839 Å), and is 6.2 Å thick, with its lowest 50% of atoms held and Al and Co outermost. It's the face that NiAl and RhAl have lowest in rev-vdW-DF2, and its surface energy is 5% above that of CoAl's own lowest, (210), at the middle of the film's range of chemical potentials. In rev-vdW-DF2's tests of this slab with Cl, CO and an adatom, a finer k-mesh than the energies' moved an energy of adsorption by up to 0.02 eV (0.8%), a wider cell (where the site was the same) by 0.006 eV (0.3%), and more held layers by 0.04 eV (1.9%), where the percentages are of those energies' mean size. The clean slab has no moment in rev-vdW-DF2, but r²SCAN+rVV10 has a magnetic state that is 41 meV an atom lower, which isn't used.", "method": "Plane-wave PAW DFT. rev-vdW-DF2 made the structures and vibrations, from starts that learned potentials proposed, and r²SCAN+rVV10, optB88-vdW and RPBE are single points on those structures. optB88-vdW is close kin to rev-vdW-DF2, so their agreement shows little, and RPBE has no dispersion, so it binds large fragments too weakly. A star marks what is adsorbed. Each fragment is alone in its cell on a clean face, where a film that grows is crowded and rough. Energies are electronic, with no zero-point energy unless they say so. The slab is Al32Co32, with its lowest 32 atoms held, in a cell of 0.91 nm² by 22.5 Å, with a dipole correction. Its k-mesh is 2×2 shifted for structures and 3×3 shifted for energies, which are extrapolated from a Gaussian smearing of 0.2 eV. Each energy had a search for lower electronic states. rev-vdW-DF2's also tested for a magnet, and the other methods have spin only where it found one. Free molecules and solids were relaxed in rev-vdW-DF2 too, in cells and meshes of their own, and each method has one cutoff for them and the slab. Atoms count as bonded within 1.22 times the sum of their covalent radii plus 0.1 Å, and hollows of different stacking aren't told apart. Wavenumbers are with the slab held still, so by the reduced mass the stretch of a bond to one of its atoms is too low, by up to about half where that atom is much the lighter.", "search": "The learned potential PET-MAD relaxed 40 starts, which were made by docking it at random sites. It then tried 16 changes to the lowest. Another learned potential relaxed 96 more starts. DFT relaxed 5 of the proposed structures.", "known_errors": ["Against 9 binding energies of H, O and small molecules on Ru, Rh and Ir, derived from measurements, the mean absolute error was 0.33 eV (29% of the mean size) in rev-vdW-DF2, 0.49 (43%) in r²SCAN+rVV10, 0.33 (29%) in optB88-vdW and 0.29 (25%) in RPBE. In rev-vdW-DF2, all of them were too strong. RPBE's error is mostly that of NH₃ and two alkanes, which it binds too weakly or not at all. In rev-vdW-DF2, 7 differences between them of over 0.2 eV (0.61 on average) were 25% off, and 100% had the right sign. So rev-vdW-DF2 missed our pass mark (0.2 eV and 25%, with differences under 50% off and 85% right in sign). Trends between faces are barely tested. No measured case had a halogen, a precursor or a large ligand, or was on Mo or a compound.", "A random 75 early fragments were searched again, about three times as hard and from another seed. In rev-vdW-DF2 that found a state over 0.1 eV lower (3% of a mean formation energy) in 6 of them, by at most 0.8 eV. The larger ones among them had had about 50 to 65 starts on PET-MAD, where later ones have 112."], "first_starts_that_became_something_else_on_PET-MAD": {"COH* + H*": 5, "CH* + OH*": 2}, "formation_energy_eV": {"reaction": "CH4(g) + H2O(g) → CHOH* + 2 H2(g)", "rev-vdW-DF2": 1.24, "r²SCAN+rVV10": 1.36, "optB88-vdW": 1.25, "RPBE": 1.99, "range": "0.75 eV, 51% of their mean size (0.12 eV without RPBE)", "signs": "agree"}, "in_rev-vdW-DF2": {"bonded": "C to 1 Al and 2 Co; O to 1 Al", "bonds_to_the_slab_Å": {"C1–Co(s)": [1.92, 1.94], "C1–Al(s)": [2.34], "O3–Al(s)": [1.94]}, "own_bonds_Å": {"C1–H2": 1.1, "C1–O3": 1.56, "O3–H4": 0.98}, "bader_charge_e": -0.79, "bader_charges_e": {"C1": -0.25, "H2": 0.04, "O3": -1.14, "H4": 0.56}, "work_function_eV": {"clean": 5.0, "with_it": 4.59}, "d_band_centre_of_the_bonded_atoms_when_clean_eV": -0.72, "largest_move_of_a_slab_atom_Å": 0.19, "poses_and_their_eV_above_it_on_the_structures_mesh": [["C to 1 Al and 2 Co; O to 1 Al", 0.0], ["C to 1 Co", 0.11], ["C to 1 Al and 2 Co; O to 1 Co", 0.37]], "structure_Å": "C1 0.00 0.00 1.32; H2 -0.54 0.37 2.21; O3 1.19 -0.79 1.96; H4 0.82 -1.54 2.49; Al(s) 1.62 -1.16 0.11; Co(s) 0.58 1.15 -0.10; Co(s) -0.91 -0.96 -0.09"}, "doubts": ["Some of these results are doubtful; see the notes after them."], "notes_on_the_results": {"doubts": ["In DFT 2 of its 5 starts didn't stay whole, and the lowest of those became COH* + H*, so this minimum may be a high and short-lived one, whose energy is no guide to how strongly the face binds it."]}, "run_times": ["a search for a fragment's poses with the learned potential PET-MAD (68 atoms): 167 s on 16 vCPUs (AMD EPYC).", "relaxations with a learned potential, and not DFT (68 atoms): 18 s on one shared H100.", "rev-vdW-DF2 relaxation of a slab, 6 runs (64 to 68 atoms): 17 to 98 s each on 16 vCPUs (AMD EPYC, Intel Xeon).", "rev-vdW-DF2 single point on a slab, with a search for lower electronic states, 3 runs (64 to 68 atoms): 11 to 431 s each on 16 vCPUs (AMD EPYC).", "r²SCAN+rVV10 single point on a slab, with a search for lower electronic states, 2 runs (64 to 68 atoms): 62 to 118 s each on 16 vCPUs (AMD EPYC).", "optB88-vdW single point on a slab, with a search for lower electronic states, 2 runs (64 to 68 atoms): 23 to 32 s each on 16 vCPUs (AMD EPYC).", "RPBE single point on a slab, with a search for lower electronic states, 2 runs (64 to 68 atoms): 15 to 36 s each on 16 vCPUs (AMD EPYC).", "rev-vdW-DF2 force constants of an adsorbate by finite differences in the DFT code (68 atoms): 248 s on 16 vCPUs (AMD EPYC)."]}